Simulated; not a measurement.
{"material": "amorphous Si₇₂Y₂₈ oxynitride with 52% N", "nominal_atomic_percent": {"N": 31.0, "O": 28.62, "Si": 29.08, "Y": 11.31}, "how_its_cells_were_made": "The learned potential PET-MAD-S 1.6 cooled 6 melts of about 102 atoms (starting temperature 3900 to 4200 K) at 85 to 92 K/ps, with its pressure corrected to DFT's, to 45% of their starting temperature, and then to 300 K in a few ps. VASP, in r²SCAN+rVV10 without spin, then relaxed each glass's atoms and volume at 0 K. Springs kept the hot anions from pairing. So fast a quench leaves more disorder than a real glass has, and the composition may really crystallise or unmix.", "cell": "Number 5 of 6. One cell's values scatter about the glass's.", "atoms_in_the_cell": {"N": 31, "O": 28, "Si": 29, "Y": 11}, "structure": {"method": "A learned potential's quench, last relaxed in r²SCAN+rVV10 by our DFT code.", "cubic_cell_side_angstrom": 10.669, "positions_angstrom": {"N": [[2.53, 8.54, 4.84], [1.26, 5.42, 5.17], [0.55, 4.98, 10.56], [9.85, 4.15, 6.82], [7.23, 9.95, 2.2], [5.74, 7.27, 1.35], [8.27, 3.53, 4.57], [9.51, 6.65, 5.66], [1.83, 8.46, 7.49], [7.0, 5.22, 2.71], [5.49, 9.63, 10.58], [9.13, 7.68, 1.65], [9.45, 1.76, 6.75], [3.22, 8.04, 10.63], [2.95, 4.56, 9.17], [7.02, 2.91, 1.29], [7.73, 8.48, 10.15], [5.56, 3.1, 4.04], [1.31, 4.83, 2.58], [7.62, 5.96, 7.75], [4.24, 5.26, 2.83], [3.95, 6.59, 6.12], [8.17, 0.46, 10.56], [1.46, 2.68, 0.6], [3.09, 0.3, 0.45], [8.76, 8.56, 7.39], [2.84, 3.33, 4.44], [5.19, 4.6, 0.28], [0.89, 9.07, 0.44], [9.51, 3.69, 1.95], [4.09, 2.49, 1.92]], "O": [[0.7, 8.01, 2.97], [4.11, 0.12, 4.23], [8.78, 1.3, 3.35], [8.15, 5.54, 0.3], [0.36, 10.32, 5.98], [5.01, 6.74, 9.43], [6.92, 7.62, 5.62], [7.17, 3.32, 7.01], [0.72, 0.12, 8.57], [0.19, 2.86, 4.15], [1.8, 1.02, 2.67], [8.28, 3.03, 9.62], [5.6, 1.71, 10.46], [2.74, 0.22, 6.61], [4.22, 0.67, 8.65], [5.17, 4.6, 7.97], [0.83, 5.79, 7.69], [4.65, 8.84, 6.61], [6.69, 0.51, 5.29], [0.46, 2.97, 8.88], [5.07, 8.25, 4.1], [8.91, 9.4, 4.19], [1.54, 2.69, 6.59], [9.79, 7.0, 9.64], [3.18, 9.0, 2.37], [10.04, 10.22, 1.99], [6.89, 10.26, 7.97], [6.27, 5.18, 5.5]], "Si": [[10.65, 5.57, 6.28], [2.6, 1.65, 1.45], [7.15, 9.84, 0.46], [8.73, 10.4, 2.9], [3.7, 9.26, 3.88], [5.44, 5.66, 1.74], [4.1, 3.63, 3.36], [10.54, 8.61, 1.72], [1.35, 4.11, 4.08], [2.56, 9.31, 0.82], [4.9, 7.91, 10.66], [0.48, 4.13, 1.35], [0.1, 2.71, 7.28], [8.23, 7.11, 6.67], [8.59, 3.14, 6.23], [5.33, 3.01, 0.84], [7.73, 9.05, 8.57], [7.52, 1.99, 10.54], [3.07, 8.08, 6.41], [1.58, 3.82, 9.87], [4.53, 0.31, 10.13], [9.36, 2.85, 3.46], [5.27, 7.58, 5.66], [8.69, 7.18, 0.12], [1.44, 10.14, 7.28], [7.98, 4.39, 1.51], [6.56, 4.84, 7.12], [4.54, 5.16, 9.44], [6.73, 4.26, 4.21]], "Y": [[5.98, 1.06, 3.39], [8.53, 10.54, 6.19], [7.28, 7.73, 3.1], [2.5, 6.64, 3.24], [9.39, 4.85, 9.04], [5.01, 0.32, 6.74], [2.87, 4.63, 6.72], [0.03, 0.57, 10.49], [1.89, 1.21, 4.84], [0.2, 8.34, 5.06], [1.35, 7.17, 9.45]]}}, "density": {"method": "The volume that VASP's r²SCAN+rVV10 gave after the learned potential's quench.", "known_error": "It was 4% from the measured density (root mean square) in 45 oxide glasses and dense films.", "g_per_cm3": 3.66}, "thermal_conductivity": {"method": "Calculated by the harmonic theory of Allen and Feldman, in r²SCAN+rVV10 without spin, by our plane-wave PAW DFT code. That relaxed the cell's atoms again at its volume, to 0.003 eV/Å, and found its force constants by perturbation theory, at 500 eV and Γ. They were interpolated to 4×4×4 wavevectors, with the long-ranged forces of the Born charges. A mode's diffusivity sums its couplings to the others by the heat flux, and we gave that sum's delta function a Gaussian's standard deviation of 1.5 meV, which is four spacings of the lower half of the modes. The modes have Bose–Einstein statistics, and the structure is frozen at every temperature. Anharmonicity, the long free paths of sound waves, any electrons' heat and a film's interfaces are left out.", "known_error": "It usually reads low, and it failed its check on films. For about 55 bulk oxide glasses at room temperature, it gave a median 0.8 of the measured value, and 0.65 to 1.1 for eight in ten. About a quarter of those were measured as diffusivities, which we multiplied by our own heat capacities. For 19 oxide and nitride films the median was 0.8 too, but that range was 0.5 to 1.6, and it predicted the changes between one laboratory's films no better than assuming none. In–Zn and In–Ga–Zn oxides read 0.45 to 0.75, and no oxide of Hf or Zr could be checked. Other temperatures are nearly unchecked, and the cold values can be much lower still, as Si₃N₄'s was at 100 K.", "at_300_k_w_per_m_k": 0.912, "along_x_y_and_z_at_300_k_w_per_m_k": [1.01, 0.856, 0.87], "by_temperature_w_per_m_k": {"100 K": 0.392, "150 K": 0.585, "200 K": 0.727, "250 K": 0.833, "300 K": 0.912, "400 K": 1.02, "500 K": 1.09, "600 K": 1.13}}, "dielectric_response": {"method": "Perturbation theory in r²SCAN+rVV10 by our DFT code, on a shifted 2×2×2 mesh, with the ions' part from the harmonic modes at Γ. One soft mode can dominate that part in a cell.", "known_error": "These weren't themselves checked against measurements. In 356 oxide cells both constants were a median 2% above those of a method in VASP, whose static constant erred by about 25% against measured oxides. That one was 1.6 to 1.8 times too high for five of nine films with much La or Zr, and only 0.4 to 0.6 of the four highest measured constants, those of Nb₂O₅, SrTa₂O₆, LaLuO₃ and a bismuth borate.", "electronic_dielectric_constant": 3.78, "static_dielectric_constant": 10.8, "mean_born_charges_e": {"N": -2.41, "O": -2.11, "Si": 3.19, "Y": 3.75}}, "run_times": ["r²SCAN+rVV10 relaxation, perturbation theory with a field and Allen–Feldman sums in our DFT code (99 atoms): 417 s on 16 vCPUs (AMD EPYC)."]}